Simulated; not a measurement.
{"formula": "Cs3KAu4", "space_group": "Pmmm", "property": "Mössbauer parameters", "of": {"nucleus": "197Au"}, "method": {"name": "r²SCAN", "program": "dft", "known_error": "Those of linear gold(I) were 11 to 38% too small, and those of square-planar gold(III) up to 1.9 mm/s off, most of all where the measured one is near zero."}, "notes": ["Spin–orbit coupling is left out, which can move the gradients at and beside Au. In our tests it moved some heavy elements' by next to nothing, and Bi's in Bi₂Se₃ by over half.", "The line was fitted to shifts from −1.47 to +2.45 mm/s, so one outside that range may be further off.", "The remaining notes are on the crystal's structure and ground state.", "In an intermetallic compound, boride, carbide or silicide of a transition metal, the gap in r²SCAN can be too wide as well as too narrow."], "structure": {"cell": {"a": 4.192, "b": 5.953, "c": 11.85}, "sites": [["Cs", "1a", 0, 0, 0], ["Cs", "2r", 0, 0.5, 0.2534], ["K", "1c", 0, 0, 0.5], ["Au", "1f", 0.5, 0.5, 0], ["Au", "1h", 0.5, 0.5, 0.5], ["Au", "2s", 0.5, 0, 0.2674]], "relaxed_in": "r²SCAN", "starting_structure": "a calculated one from the Alexandria database"}, "values": {"sites": {"Au1": {"isomer_shift_mm_per_s": null, "quadrupole_splitting_mm_per_s": 0.13, "Vzz_1e21_V_per_m2": 1.23, "asymmetry": 0.3, "Vzz_axis": "along b"}, "Au2": {"isomer_shift_mm_per_s": null, "quadrupole_splitting_mm_per_s": -0.14, "Vzz_1e21_V_per_m2": -1.28, "asymmetry": 0.51, "Vzz_axis": "along b"}, "Au3": {"isomer_shift_mm_per_s": null, "quadrupole_splitting_mm_per_s": -0.07, "Vzz_1e21_V_per_m2": -0.63, "asymmetry": 0.18, "Vzz_axis": "along b"}}}, "ground_state": {"method": "r²SCAN", "program": "dft", "energy_above_hull_meV_per_atom": 26, "magnetic_order": "none"}, "notes_on_the_results": {"notes": ["The parameters are for atoms at rest. Velocities are for the γ ray of 77.3 keV. The splitting has the sign of eQVzz, for the ground level's tabulated quadrupole moment Q of +547 mb (Stone, IAEA, INDC(NDS)-0833, 2021). A site's number counts its element's sites in the structure's order.", "At Au1 the isomer shift comes out as +8.65 mm/s.", "At Au2 the isomer shift comes out as +7.97 mm/s.", "At Au3 the isomer shift comes out as +8.25 mm/s.", "By Löwdin's projections in the DFT code, Au1's d orbitals hold 9.81 electrons, and dxy + dx²−y² − (dxz + dyz)/2 − dz² is 0.00, with z along the axis of Vzz; Au2's d orbitals hold 9.86 electrons, and dxy + dx²−y² − (dxz + dyz)/2 − dz² is −0.03, with z along the axis of Vzz; Au3's d orbitals hold 9.85 electrons, and dxy + dx²−y² − (dxz + dyz)/2 − dz² is +0.01, with z along the axis of Vzz. These counts move charge from anions to cations, so they compare only between sites with like neighbours, and to about 0.03 electron. A positive imbalance makes Vzz more positive, but uneven p orbitals, which aren't counted, often outweigh it.", "The isomer shift is against a source in Pt, from the density at the nucleus by a straight line that is fitted to the measured shifts of 12 sites. It misses those by nearly a fifth of their range, so the shift isn't given as a value."]}, "run_times": {"this_property": ["r²SCAN single point with electric field gradients (8 atoms, 140 k-points): 36 s on 4 vCPUs (Intel Xeon).", "r²SCAN single point (8 atoms, 140 k-points): 34 s on 4 vCPUs (Intel Xeon).", "Together these used 4.7 vCPU-minutes."]}}